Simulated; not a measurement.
{"formula": "BaFe2Se3", "space_group": "Pmc2_1", "property": "surface energy and band edges", "of": {"face": "(1 1 0)", "termination": "Fe, with 2 Se at 0.51 Å and Fe at 1.33 Å beneath it as cut"}, "method": {"name": "r²SCAN+rVV10 on a slab", "program": "dft"}, "notes": ["The cut isn't flat, but goes round some atoms.", "The slab is bare and stoichiometric. A learned potential (PET-OMat) chose its cut and starting positions, from which r²SCAN+rVV10 relaxed it, with its middle held.", "The remaining notes are on the crystal's structure and ground state.", "Without a U, the gap in r²SCAN+rVV10 of a compound with moments on an open d shell can be several times too narrow.", "r²SCAN+rVV10 can choose the wrong magnetic order, or give one to a crystal that really has none."], "caution": "Some of these results are doubtful; see the notes after them.", "structure": {"cell": {"a": 5.374, "b": 9.146, "c": 12.08}, "sites": [["Ba", "2a", 0, 0.2239, 0], ["Ba", "2b", 0.5, 0.2711, 0.3681], ["Fe", "4c", 0.2638, 0.1114, 0.6797], ["Fe", "4c", 0.2647, 0.3971, 0.6956], ["Se", "2a", 0, 0.0608, 0.2775], ["Se", "2a", 0, 0.2676, 0.5656], ["Se", "2a", 0, 0.4838, 0.3292], ["Se", "2b", 0.5, 0.0115, 0.0403], ["Se", "2b", 0.5, 0.2396, 0.8267], ["Se", "2b", 0.5, 0.4248, 0.093]], "relaxed_in": "r²SCAN+rVV10", "starting_structure": "a measured one from the Crystallography Open Database", "slab": {"atoms": 96, "thickness_A": 18.5, "surface_cell": {"a": 10.61, "b": 12.08, "gamma": 90.0}}}, "values": {"surface_energy_J_per_m2": null, "ionisation_energy_eV": null, "electron_affinity_eV": null}, "ground_state": {"method": "r²SCAN+rVV10", "program": "dft", "energy_above_hull_meV_per_atom": 0, "magnetic_order": "antiferromagnetic"}, "notes_on_the_results": {"notes": ["More than 3.5 Å below the face, neighbouring atoms move 0.5 Å against each other as the slab relaxes, so it may no longer be a piece of this crystal. So its figures are unreliable, and none is given as a value.", "The cut breaks 9.4 Ba–Se (3.35 to 3.59 Å) and 6.2 Fe–Se (2.41 to 2.44 Å) bonds per nm², besides 3.1 Fe–Fe (2.83 to 2.84 Å) contacts, for the two new faces together.", "The remaining notes are on the crystal's structure and ground state.", "The crystal's relaxation began in space group Pnma with 24 atoms in the primitive cell, and didn't keep that symmetry."], "on_the_method": {"known_error": "None applies, since it gives no value."}}, "run_times": {"this_property": ["The learned potential PET-OMat, first guess at the structure, which DFT may not use (48 atoms): 14 s on 4 vCPUs (AMD EPYC).", "The learned potential PET-OMat, screening and relaxations of candidate slabs, 4 runs (at most 96 atoms): from 91 s (1 face) to 4.4 min (6 faces) on 16 vCPUs, summing to 12 min.", "r²SCAN+rVV10 single point, 11 runs (spin-polarised): from 19 s (48 atoms, 2×2×2 k-mesh) to 10 min (144 atoms, 4 k-points, cell with vacuum) on 16 vCPUs (AMD EPYC), summing to 33 min.", "r²SCAN+rVV10 single point, out of memory (144 atoms, 36 k-points, spin-polarised, cell with vacuum): 16 s on 16 vCPUs (AMD EPYC).", "r²SCAN+rVV10 relaxation in a fixed cell, 2 runs (96 atoms, 4 k-points, spin-polarised, cell with vacuum): 3.5 min (6 steps) and 6.3 min (7 steps) on 16 vCPUs (AMD EPYC).", "r²SCAN+rVV10 relaxation in a fixed cell (144 atoms, 6 k-points, spin-polarised, cell with vacuum, 8 steps): 8.4 min on 32 vCPUs (AMD EPYC).", "r²SCAN+rVV10 single point with band energies, 3 runs (spin-polarised): from 27 s (48 atoms, 6 k-points, bands at 1 k-point) to 21 min (144 atoms, 9 k-points, bands at 12 k-points, cell with vacuum) on 16 vCPUs (AMD EPYC), summing to 22 min.", "HSE06 single point with band energies (48 atoms, 4 k-points, bands at 3 k-points, spin-polarised): 3.2 min on 32 vCPUs (AMD EPYC).", "HSE06 single point, out of memory (96 atoms, 4 k-points, spin-polarised, cell with vacuum): 86 s on 16 vCPUs (AMD EPYC).", "Together these used 27 vCPU-hours.", "These runs were for 5 cuts of its faces together."]}}